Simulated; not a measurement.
{"formula": "RhPSe", "space_group": "Pca2_1", "property": "effective masses", "method": {"name": "r²SCAN without spin–orbit coupling or phonons, as the bare bands' conductivity masses, averaged over each edge's carriers at 300 K", "program": "The DFT code and BoltzTraP2 26.3.1", "known_error": "We have no test on the edges of a gap that may lie between d levels, whose masses depend strongly on the functional."}, "notes": ["A carrier's mass is the harmonic mean over directions.", "The distance to the next band is the least at one k-point, among the states within 0.1 eV of the edge.", "Coordinates of k are in the reciprocal axes of the conventional cell.", "The remaining notes are on the crystal's structure and ground state.", "The gap in r²SCAN is typically 20 to 30% too narrow, by our tests."], "values": {"electron_mass_mₑ": 0.45, "electron_masses_by_direction_mₑ": {"along c": 0.34, "along a": 0.44, "along b": 0.67}, "electron_density_of_states_mass_mₑ": 1.1, "effective_density_of_conduction_states_at_300_K_per_cm3": 3e+19, "conduction_bottom_at": "near k = (0.4, 0.5, 0.4)", "distance_to_the_next_conduction_band_eV": 0.06, "hole_mass_mₑ": 0.55, "hole_masses_by_direction_mₑ": {"along a": 0.46, "along b": 0.57, "along c": 0.65}, "hole_density_of_states_mass_mₑ": 1.8, "effective_density_of_valence_states_at_300_K_per_cm3": 6.2e+19, "valence_top_at": "near k = (0.4, 0.4, 0)", "distance_to_the_next_valence_band_eV": 0.05}, "structure": {"cell": {"a": 5.82, "b": 5.879, "c": 5.797}, "sites": [["Rh", "4a", 0.0156, 0.2307, 0], ["P", "4a", 0.1143, 0.1262, 0.3794], ["Se", "4a", 0.1136, 0.6414, 0.1061]], "relaxed_in": "r²SCAN", "starting_structure": "a calculated one from the Open Quantum Materials Database"}, "ground_state": {"method": "r²SCAN", "program": "dft", "energy_above_hull_meV_per_atom": 0, "magnetic_order": "none"}, "run_times": {"this_property": ["r²SCAN single point with band energies, 2 runs (12 atoms, 54 k-points): 9 s (bands at 2 k-points) and 15 s (bands at 54 k-points) on 4 vCPUs (AMD EPYC).", "r²SCAN single point with band energies, 5 runs (12 atoms, 54 k-points): from 17 s (bands at 247 k-points) to 30 s (bands at 320 k-points) on 16 vCPUs (AMD EPYC), summing to 2.0 min.", "BoltzTraP2, band interpolation and Boltzmann transport (12 atoms, 8 bands, 795 irreducible k-points): 26 s on 4 vCPUs (AMD EPYC).", "Together these used 36 vCPU-minutes."]}}